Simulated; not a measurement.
{"formula": "ZnTi(BO3)2", "space_group": "P2_1/c", "property": "point defect", "of": {"defect": "Co on Zn's site"}, "method": {"name": "HSE06 supercell at one k-point, with the atoms held where r²SCAN left them after a search in PBEsol, and corrected for its size", "program": "VASP 6.6.1, with our DFT code for the band gap and the permittivities, and pydefect 0.10.1 for the correction", "known_error": "Twelve levels of V to Ni in five semiconductors, none an oxide or halide, lay 0.2 eV too near the valence band on average and up to 0.75."}, "notes": ["Charges from +3 to −1 were calculated, in a supercell of 120 atoms whose images lie 10.5 Å apart. There, at one mean-value k-point, away from Γ, VASP relaxed 26 defect structures with PBEsol, and then, with r²SCAN, the best at each charge that the defect held. A relaxation stops, often at its first step in the second functional, once it is predicted to gain under 4 meV more in the first or 8 meV in the second, and that gain is counted. One that runs out of steps may have up to 50 meV left. The size correction (after Kumagai and Oba) uses a static permittivity of 17 to 26 by axis.", "VASP then ran HSE06 on five of the defect's structures and on the perfect cell, with the atoms held. Those are the states that were stable in r²SCAN or might become so, with any other spin that lay lowest in PBEsol but that neither of the two could hold, and the hybrid hasn't tested any other charge. The valence-band top is the perfect cell's highest level, moved by r²SCAN's step from its k-point to the true top, and the gap of 4.4 eV is HSE06's by our DFT code.", "The remaining notes are on the crystal's structure and ground state.", "In a wide-gap oxide of Ti, V, Nb, Ta, Mo or W, the gap in r²SCAN is typically 0 to 15% below the measured edge of absorption, by our tests."], "caution": "Some of these results are doubtful; see the notes after them.", "structure": {"cell": {"a": 4.433, "b": 5.65, "c": 8.614, "beta": 119.54}, "sites": [["Zn", "2a", 0, 0, 0], ["Ti", "2d", 0.5, 0, 0.5], ["B", "4e", 0.2483, 0.1294, 0.7472], ["O", "4e", 0.0642, 0.6735, 0.904], ["O", "4e", 0.2742, 0.1959, 0.9081], ["O", "4e", 0.4766, 0.5385, 0.7628]], "relaxed_in": "r²SCAN", "starting_structure": "a calculated one from the Open Quantum Materials Database"}, "values": {"stable_charges": null, "transition_levels": null}, "ground_state": {"method": "r²SCAN", "program": "our DFT code", "energy_above_hull_meV_per_atom": 72, "magnetic_order": "none"}, "notes_on_the_results": {"notes": ["Its levels in HSE06 aren't settled, since not every run finished soundly.", "Counting from the valence-band top, the study from r²SCAN's energies, in the same gap, has (+3/+2) at 0.57 eV; (+2/+1) at 0.94 eV; (+1/0) at 1.72 eV; (0/−1) at 3.93 eV. Not all of that study's levels are settled.", "These further numbers aren't settled. By HSE06's own states, at +2, +1 and 0, (+2/+1) lies 0.02 eV above the valence-band top, and (+1/0) lies 1.18 eV above the valence-band top."]}, "run_times": {"this_property": ["Our DFT code, r²SCAN single point (20 atoms, 48 k-points): 5 s on 4 vCPUs (AMD EPYC).", "Our DFT code, HSE06 single point with band energies (20 atoms, 36 k-points, bands at 5 k-points): 2.6 min on 16 vCPUs (Intel Xeon).", "Our DFT code, r²SCAN single point with band energies (20 atoms, 96 k-points, bands at 4 k-points): 15 s on 4 vCPUs (Intel Xeon).", "Our DFT code, r²SCAN DFPT Γ-point phonons, permittivity and Born charges with their ground state (20 atoms, 48 k-points, further k-points of its own for the field's response): 46 s on 16 vCPUs (Intel Xeon).", "pydefect, finite-size charge corrections, 31 runs: 2 to 3 s each on 4 vCPUs (AMD EPYC), summing to 69 s.", "Its runs, timed or not, include those on the perfect crystal, and the semilocal search for the defect's structures."]}}